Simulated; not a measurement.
{"series": "Ions by the loss of N from diatomic nitrides, in the gas", "what_changes": "the element", "about": "These values are gathered from the members' own records, and the series may have further members that aren't given here. A pair of members is compared in the methods that have both. The methods disagree on it if two put it in opposite orders, each by more than any stated margin, and it's otherwise too close to tell if one is within that margin. Signs are counted likewise. A percentage is null where the mean size is within the margin. Agreement between methods doesn't show that they're right.", "quantities": [{"quantity": "the threshold at 0 K of dissociative ionisation, in eV", "methods_and_checks": ["A threshold is the least energy that an electron has to bring for the parts at rest, with no barrier or resonance calculated, and a negative one means that the step gives out energy. Single points in PySCF, in a triple-zeta basis with diffuse functions (quadruple zeta for CCSD(T)), on ωB97X-D3(BJ) structures, with a shared spin–orbit shift and, unless the value is vertical, zero-point energy. A member may never have been made. Each ion has the lowest form that any start reached. Other isomers weren't searched for, and may lie lower. The check that follows covers only the members that are marked as within it. On 16 measured thresholds of dissociative ionisation (of halomethanes, three hydrides and three carbonyls), ωB97M-V is off by a mean of 0.25 eV (2.1%), which passes the limit of 3% that was set beforehand, as do its trends."], "members": [{"member": "e⁻ + SiN → Si⁺ + N + 2 e⁻", "ωB97M-V": 12.48, "PBE0-D3(BJ)": 12.6, "r²SCAN-D4": 12.82, "B2GP-PLYP-D3(BJ)": 12.28, "CCSD(T)": 12.43}, {"member": "e⁻ + GeN → Ge⁺ + N + 2 e⁻", "note": "In the reference determinant of B2GP-PLYP-D3(BJ), GeN is a mixture of spins (⟨S²⟩ is 0.95, against 0.75 for a pure doublet), which makes B2GP-PLYP-D3(BJ) less sure.", "ωB97M-V": 11.12, "PBE0-D3(BJ)": 11.26, "r²SCAN-D4": 11.45, "B2GP-PLYP-D3(BJ)": 11.03, "CCSD(T)": 11.23}, {"member": "e⁻ + N2 → N⁺ + N + 2 e⁻", "note": "It's within the check.", "ωB97M-V": 24.34, "PBE0-D3(BJ)": 24.3, "r²SCAN-D4": 24.17, "B2GP-PLYP-D3(BJ)": 24.12, "CCSD(T)": 24.06}, {"member": "e⁻ + PN → P⁺ + N + 2 e⁻", "ωB97M-V": 16.53, "PBE0-D3(BJ)": 16.42, "r²SCAN-D4": 16.51, "B2GP-PLYP-D3(BJ)": 16.48, "CCSD(T)": 16.56}, {"member": "e⁻ + AsN → As⁺ + N + 2 e⁻", "note": "It's within the check. One determinant may give only part of the spin–orbit lowering of the free As⁺, so thresholds that produce it may be too high.", "ωB97M-V": 14.27, "PBE0-D3(BJ)": 14.35, "r²SCAN-D4": 14.58, "B2GP-PLYP-D3(BJ)": 14.56, "CCSD(T)": 14.55}], "agreement": {"margin": 0.05, "all methods": {"on_each_member's_sign": {"agree": 5, "disagree": 0}, "on_each_pair's_order": {"agree": 10, "disagree": 0}}, "PBE0-D3(BJ) against ωB97M-V": {"on_each_member's_sign": {"agree": 5, "disagree": 0}, "on_each_pair's_order": {"agree": 10, "disagree": 0}, "mean_difference": 0.038, "mean_absolute_difference_as_percent_of_the_mean_size": 0.6, "mean_absolute_difference_in_changes_between_members_as_percent_of_their_mean_size": 2.2}, "r²SCAN-D4 against ωB97M-V": {"on_each_member's_sign": {"agree": 5, "disagree": 0}, "on_each_pair's_order": {"agree": 10, "disagree": 0}, "mean_difference": 0.158, "mean_absolute_difference_as_percent_of_the_mean_size": 1.5, "mean_absolute_difference_in_changes_between_members_as_percent_of_their_mean_size": 4.5}, "B2GP-PLYP-D3(BJ) against ωB97M-V": {"on_each_member's_sign": {"agree": 5, "disagree": 0}, "on_each_pair's_order": {"agree": 10, "disagree": 0}, "mean_difference": -0.054, "mean_absolute_difference_as_percent_of_the_mean_size": 1.1, "mean_absolute_difference_in_changes_between_members_as_percent_of_their_mean_size": 3.8}, "CCSD(T) against ωB97M-V": {"on_each_member's_sign": {"agree": 5, "disagree": 0}, "on_each_pair's_order": {"agree": 10, "disagree": 0}, "mean_difference": 0.018, "mean_absolute_difference_as_percent_of_the_mean_size": 1.0, "mean_absolute_difference_in_changes_between_members_as_percent_of_their_mean_size": 4.2}}}, {"quantity": "the threshold at 0 K of dissociative attachment, with the electron on what remains, in eV", "methods_and_checks": ["A threshold is the least energy that an electron has to bring for the parts at rest, with no barrier or resonance calculated, and a negative one means that the step gives out energy. Single points in PySCF, in a triple-zeta basis with diffuse functions (quadruple zeta for CCSD(T)), on ωB97X-D3(BJ) structures, with a shared spin–orbit shift and, unless the value is vertical, zero-point energy. A member may never have been made. Each ion has the lowest form that any start reached. Other isomers weren't searched for, and may lie lower. Thresholds of attachment aren't checked against measurements."], "members": [{"member": "e⁻ + SiN → Si⁻ + N", "note": "ωB97M-V is 0.39 eV from CCSD(T) for this value, so the main value is unsure.", "ωB97M-V": 3.3, "PBE0-D3(BJ)": 2.96, "r²SCAN-D4": 3.0, "B2GP-PLYP-D3(BJ)": 3.02, "CCSD(T)": 2.91}, {"member": "e⁻ + GeN → Ge⁻ + N", "note": "In the reference determinant of B2GP-PLYP-D3(BJ), GeN is a mixture of spins (⟨S²⟩ is 0.95, against 0.75 for a pure doublet), which makes B2GP-PLYP-D3(BJ) less sure.", "ωB97M-V": 2.3, "PBE0-D3(BJ)": 2.12, "r²SCAN-D4": 2.06, "B2GP-PLYP-D3(BJ)": 2.15, "CCSD(T)": 2.16}, {"member": "e⁻ + PN → P⁻ + N", "ωB97M-V": 5.5, "PBE0-D3(BJ)": 5.14, "r²SCAN-D4": 5.12, "B2GP-PLYP-D3(BJ)": 5.48, "CCSD(T)": 5.39}, {"member": "e⁻ + AsN → As⁻ + N", "ωB97M-V": 3.86, "PBE0-D3(BJ)": 3.74, "r²SCAN-D4": 3.76, "B2GP-PLYP-D3(BJ)": 4.17, "CCSD(T)": 4.04}], "agreement": {"margin": 0.05, "all methods": {"on_each_member's_sign": {"agree": 4, "disagree": 0}, "on_each_pair's_order": {"agree": 6, "disagree": 0}}, "PBE0-D3(BJ) against ωB97M-V": {"on_each_member's_sign": {"agree": 4, "disagree": 0}, "on_each_pair's_order": {"agree": 6, "disagree": 0}, "mean_difference": -0.25, "mean_absolute_difference_as_percent_of_the_mean_size": 6.7, "mean_absolute_difference_in_changes_between_members_as_percent_of_their_mean_size": 8.7}, "r²SCAN-D4 against ωB97M-V": {"on_each_member's_sign": {"agree": 4, "disagree": 0}, "on_each_pair's_order": {"agree": 6, "disagree": 0}, "mean_difference": -0.255, "mean_absolute_difference_as_percent_of_the_mean_size": 6.8, "mean_absolute_difference_in_changes_between_members_as_percent_of_their_mean_size": 8.9}, "B2GP-PLYP-D3(BJ) against ωB97M-V": {"on_each_member's_sign": {"agree": 4, "disagree": 0}, "on_each_pair's_order": {"agree": 6, "disagree": 0}, "mean_difference": -0.035, "mean_absolute_difference_as_percent_of_the_mean_size": 5.1, "mean_absolute_difference_in_changes_between_members_as_percent_of_their_mean_size": 18.7}, "CCSD(T) against ωB97M-V": {"on_each_member's_sign": {"agree": 4, "disagree": 0}, "on_each_pair's_order": {"agree": 6, "disagree": 0}, "mean_difference": -0.115, "mean_absolute_difference_as_percent_of_the_mean_size": 5.5, "mean_absolute_difference_in_changes_between_members_as_percent_of_their_mean_size": 17.1}}}]}